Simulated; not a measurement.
{"formula": "Fe2(SO4)3", "space_group": "R-3", "property": "refractive index and optical absorption", "method": {"name": "r²SCAN+U by independent particles, moved to HSE06's gap, without excitons, local fields, phonons or spin–orbit coupling", "program": "dft", "known_error": "We have no test on magnets, and in our tests on 54 other crystals with direct gaps over 1.2 eV, it missed the refractive index measured below the gap by 3% on average."}, "notes": ["In a magnet one shift for all transitions is crude, and those within an ion's own shell, which colour many such crystals, are missing.", "The onsets share the error of HSE06's gap. In our tests on 44 magnetic insulators of 3d metals, HSE06 missed the measured gap, mostly an edge of absorption, by 0.7 eV on average, and was usually too wide.", "Coordinates of k are in the reciprocal axes of the conventional cell.", "The remaining notes are on the crystal's structure and ground state.", "In our tests on oxides, the gap in r²SCAN with a U missed measured ones by 0.5 eV on average, and was about as often too wide as too narrow.", "r²SCAN+U can choose the wrong magnetic order, or give one to a crystal that really has none."], "values": {"refractive_index_at_long_wavelengths": 1.75, "electronic_permittivity": 3.06, "refractive_index_at_589_nm": 1.81, "refractive_index_at_589_nm_by_polarisation": {"across c": 1.81, "along c": 1.8}, "birefringence_at_long_wavelengths": 0.002, "birefringence_at_589_nm": 0.003, "abbe_number": 17, "onset_of_direct_absorption_at_1_per_μm_eV": 3.74, "onset_above_band_gap_eV": 0.01, "onset_of_direct_absorption_at_10_per_μm_eV": 3.84, "direct_absorption_at_589_nm_per_μm": 0, "efficiency_of_an_ideal_solar_cell_0.5_μm_thick_by_direct_absorption_percent": 0.4}, "measured": ["Measured: refractive index 1.775 (powder, at 589 nm).", "Measured: refractive index 1.77 (at 589 nm, in the basal plane, uniaxial form).", "Measured: refractive index 1.76 (at 589 nm, along c, uniaxial form)."], "structure": {"cell": {"a": 8.248, "c": 22.404}, "sites": [["Fe", "6c", 0, 0, 0.1443], ["Fe", "6c", 0, 0, 0.3498], ["S", "18f", 0.0027, 0.2904, 0.7493], ["O", "18f", 0.0113, 0.8051, 0.1939], ["O", "18f", 0.0335, 0.2069, 0.0899], ["O", "18f", 0.083, 0.2258, 0.7023], ["O", "18f", 0.0829, 0.2294, 0.3995]], "relaxed_in": "r²SCAN+U (U = 2.5 eV on Fe)", "starting_structure": "a measured one from the Crystallography Open Database"}, "ground_state": {"method": "r²SCAN+U", "program": "dft", "energy_above_hull_meV_per_atom": 0, "magnetic_order": "ferrimagnetic"}, "notes_on_the_results": {"notes": ["Every transition is moved up by 1.15 eV, which makes the least direct gap 3.74 eV, as in HSE06. That is also its band gap, to within 0.02 eV.", "The transition across r²SCAN+U's least direct gap, at the zone-boundary point k = (0, 0.5, 1), is forbidden or nearly so: its Kane energy 2|p|²/m is under 0.01 eV. No transition at that point up to 3.0 eV higher has a mean Kane energy of 1 eV.", "Up to 11 eV, the mean ε₂, smoothed, has peaks of 3.1 at 4.3 eV, 1.8 at 5.2 eV and 1.5 at 6.6 eV.", "The remaining notes are on the crystal's structure and ground state.", "Its opposed Fe moments are equal, as in an antiferromagnet, and it counts as ferrimagnetic only because no symmetry relates their sites."]}, "run_times": {"this_property": ["HSE06 single point with band energies (34 atoms, 16 k-points, bands at 4 k-points, spin-polarised): 78 s on 16 vCPUs (AMD EPYC).", "r²SCAN+U single point with independent-particle optics, 2 runs (34 atoms, 98 k-points, spin-polarised): 38 s (1 k-point for the optics, 72 empty bands) and 12 min (117 empty bands) on 16 vCPUs (AMD EPYC).", "Together these used 3.7 vCPU-hours."]}}